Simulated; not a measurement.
{"formula": "CsCuPu2S4", "space_group": "Cmcm", "property": "refractive index and optical absorption", "method": {"name": "r²SCAN by independent particles, moved to HSE06's gap, without excitons, local fields, phonons or spin–orbit coupling", "program": "dft"}, "notes": ["The remaining notes are on the crystal's structure and ground state.", "A partly filled 5f shell has several states in r²SCAN, and a calculation can end in one that is up to 0.1 eV per atom above the lowest, with another gap and another ranking of the magnetic orders.", "r²SCAN puts the filled 5f levels of plutonium too high and the empty ones too low, so the real gap may be much wider than r²SCAN's.", "r²SCAN can choose the wrong magnetic order, or give one to a crystal that really has none."], "caution": "Some of these results are doubtful; see the notes after them.", "structure": {"cell": {"a": 4.063, "b": 14.421, "c": 13.909}, "sites": [["Cs", "4c", 0, 0.1049, 0.25], ["Cu", "4c", 0, 0.8318, 0.25], ["Pu", "8f", 0, 0.3676, 0.0584], ["S", "4a", 0, 0, 0], ["S", "4c", 0, 0.4166, 0.25], ["S", "8f", 0, 0.2536, 0.6081]], "relaxed_in": "r²SCAN", "starting_structure": "a calculated one from the Alexandria database"}, "values": {"refractive_index_at_589_nm": null, "onset_of_direct_absorption_at_1_per_μm_eV": null}, "ground_state": {"method": "r²SCAN", "program": "dft", "energy_above_hull_meV_per_atom": 0, "magnetic_order": "ferromagnetic", "kind_of_order_is_decided_in_this_method": false}, "notes_on_the_results": {"notes": ["The unshifted direct gap is under 0.15 eV. The dipoles grow as one over that gap, and a shift doesn't shrink them, so the absorption near the edge can be far too high. So none of the figures in these notes is given as a value.", "Optical spectrum by independent particles, in the DFT code with r²SCAN, without excitons, local fields, phonons or spin–orbit coupling. Every transition is moved up by 1.20 eV, which makes the least direct gap 1.31 eV, as in HSE06. The band gap in HSE06 is 1.00 eV, and without phonons nothing is absorbed between the two.", "The transition across r²SCAN's least direct gap, at Γ, is weak: its Kane energy 2|p|²/m is 0.12 eV, as a mean over polarisations (0.00 along a, 0.36 along b and 0.00 along c). The first one at that point whose mean Kane energy is 1 eV or more lies 2.45 eV higher.", "Averaged over polarisations, absorption reaches 1 per μm (10⁴ cm⁻¹) at 1.31 eV, which is 0.31 eV above the band gap of 1.00 eV, and 10 per μm at 1.73 eV. At 589 nm (2.10 eV) it is 12 per μm.", "Some polarisation reaches 1 per μm at 1.31 eV, and at 1.54 eV all of them do, a spread of 0.23 eV. By axis, it is first reached at 1.54 eV along a, 1.31 eV along b and 1.42 eV along c.", "Up to 8 eV, the mean ε₂, smoothed by 0.1 eV, has peaks of 3.8 at 1.9 eV, 5.4 at 5.2 eV and 5.4 at 6.1 eV.", "With the ions held, the mean permittivity is 6.89 in the static limit, for a long-wave index of 2.63 and a birefringence of 0.137. At 589 nm the mean refractive index is 2.68 (2.66 along a, 2.66 along b and 2.73 along c), with a birefringence of 0.075. That photon's energy lies above the direct gap, so the index there is the real part of a complex one, and can change fast with the wavelength. The mean index doesn't rise from 656 nm to 486, where it is 2.78 and 2.45, so it has no Abbe number.", "Sunlight (AM1.5G) offers 48.0 mA/cm² above the band gap of 1.00 eV, of which a film 500 nm thick on a mirror, with no reflection at its front, absorbs 35.1 by direct transitions. With only the radiative loss of a perfect absorber with that gap, the film's efficiency would be 22.8%.", "The shift exceeds the gap that it corrects, so the strength of the absorption near the edge is uncertain. In a magnet one shift for all transitions is crude, and those within an ion's own shell, which colour many such crystals, are missing. With Pu, spin–orbit coupling could lower the edge by anything from almost nothing to about 1.2 eV, and no value from this spectrum is corrected for that. If p, d or f levels of Pu form a band edge, spin–orbit coupling mixes them, which can brighten a weak or forbidden transition, though not one that parity forbids, and can shrink the spread between polarisations. r²SCAN misplaces the f levels of Pu, so the transitions from or to them are unreliable.", "The remaining notes are on the crystal's structure and ground state.", "The ground state's moments on plutonium are the spins alone, without the orbital moments that spin–orbit coupling brings. The real moments on plutonium, and their order, may be quite different, or they may vanish.", "The magnetic order is undecided, since the lowest states are too close to rank with confidence.", "The gap depends on the order: in r²SCAN and on the same k-points, another state, with opposed spins and no net moment, has a gap of 0.54 eV."], "on_the_method": {"known_error": "Our tests don't cover a spectrum that fails its checks."}}, "run_times": {"this_property": ["HSE06 single point with band energies, 2 runs (16 atoms, 20 k-points, bands at 6 k-points, spin-polarised): 11 to 12 min each on 16 vCPUs.", "PBEsol+U single point, 2 runs (16 atoms, 10 k-points, spin-polarised): 39 to 73 s each on 4 vCPUs (Intel Xeon).", "PBEsol+U search for the lowest filling of the orbitals (16 atoms, 10 k-points, spin-polarised, light settings): 4.0 min on 4 vCPUs (Intel Xeon).", "r²SCAN single point with independent-particle optics, 2 runs (16 atoms, 240 k-points, spin-polarised): 3.4 min (1 k-point for the optics, 69 empty bands) and 40 min (122 empty bands, k·p interpolation between the k-points) on 16 vCPUs (Intel Xeon).", "Together these used 18 vCPU-hours."]}}